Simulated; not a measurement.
{"formula": "RbPb2Cl5", "space_group": "P2_1/c", "property": "an insulator's quasiparticle gap, as photoemission measures it", "method": {"name": "G₀W₀, starting from the crystal as relaxed in r²SCAN+rVV10", "program": "dft", "settings": {"start": "HSE06"}, "as_run": ["G₀W₀ from HSE06, by the DFT code, on the structure that r²SCAN+rVV10 relaxed in the DFT code, with the screening's full dependence on frequency and without spin–orbit coupling or phonons."], "by_quantity": ["band gap, least direct gap: G₀W₀ from HSE06"], "in_general": "One step of many-body perturbation theory corrects a starting functional's band edges for screened exchange and correlation. Excitons, phonons and spin–orbit coupling, which usually lower absorption edges, are left out. Started from r²SCAN it averaged 0.1 eV above 24 simple solids' measured gaps, and started from HSE06 0.3, scattering by 0.2. From r²SCAN, shallow filled d levels left gaps too narrow, by 1.4 eV in CuCl and 0.5 in ZnO, probably partly because our basis is incomplete. The DFT code calculates the quasiparticle levels. Our own scripts extrapolate them in plane waves and k-points, interpolate the corrections onto the crystal's denser bands, and for heavy atoms may estimate spin–orbit coupling from its effect in r²SCAN."}, "notes": ["G₀W₀ from HSE06, by the DFT code, on the structure that r²SCAN+rVV10 relaxed in the DFT code, with the screening's full dependence on frequency and without spin–orbit coupling or phonons."], "values": {"band_gap_by_G₀W₀_from_HSE06_in_eV": 5.82, "least_direct_gap_by_G₀W₀_from_HSE06_in_eV": 5.96, "excess_of_the_least_direct_gap_over_the_band_gap_by_G₀W₀_from_HSE06_in_eV": 0.15}, "structure": {"cell": {"a": 8.969, "b": 7.933, "c": 12.452, "beta": 90.12}, "sites": [["Rb", "4e", 0.0097, 0.0602, 0.3322], ["Pb", "4e", 0.2485, 0.566, 0.4935], ["Pb", "4e", 0.4941, -0.0138, 0.6748], ["Cl", "4e", 0.0414, 0.1808, 0.0753], ["Cl", "4e", 0.2768, 0.152, 0.8102], ["Cl", "4e", 0.2712, 0.6859, 0.7212], ["Cl", "4e", 0.2825, 0.5418, 0.9985], ["Cl", "4e", 0.4569, 0.1676, 0.0966]], "relaxed_in": "r²SCAN+rVV10", "starting_structure": "a guess, made by putting other elements into another crystal's structure, and relaxing or resizing it with learned potentials"}, "notes_on_the_results": {"notes": ["Band gap by G₀W₀: 5.82 eV, indirect, from Γ to the zone-boundary point k = (0, 0.5, 0.5). The least direct gap is 5.96 eV, at a point near k = (0.1, 0.28, 0.19). Here k is in the reciprocal axes of the conventional cell.", "In HSE06, G₀W₀'s two edge states lie 4.60 eV apart. With bare exact exchange in place of HSE06's exchange and correlation they would lie 10.7 eV apart, so screening takes back 4.8 eV. The quasiparticles' weights Z are 0.80 at the top and 0.84 at the bottom.", "Convergence: 8 k-points, with the screening and the empty bands cut off at 100 eV, give an unconverged 5.53 eV. Extrapolating the mesh, from 4 and 8 points, changes that by −0.01 eV. Extrapolating the basis, by runs with harder PAW files and cutoffs of up to 260 eV on a coarser mesh, from r²SCAN, and by a remainder that is fitted to higher cutoffs in small cells, changes it by +0.30 eV. The numerical error is about ±0.07 eV, mostly from the basis.", "Spin–orbit coupling narrows r²SCAN's gap by 0.64 eV."], "on_the_method": {"caveats": ["The numerical error is about ±0.07 eV, mostly from the basis."], "uncertainty_of_the_calculation": {"band gap": "0.07 eV"}}}, "run_times": {"this_calculation": ["G₀W₀@HSE06 quasiparticle energies with their ground state, 2 runs (32 atoms, 2,156 bands, 100 eV screening cutoff): 78 s (4 k-points) and 3.3 min (8 k-points) on 60 vCPUs (AMD EPYC).", "G₀W₀@r²SCAN quasiparticle energies with their ground state (32 atoms, 1 k-point, 2,156 bands, 100 eV screening cutoff): 67 s on 4 vCPUs (AMD EPYC).", "G₀W₀@r²SCAN quasiparticle energies with their ground state (32 atoms, 1 k-point, 2,341 bands, 105 eV screening cutoff): 57 s on 16 vCPUs (Intel Xeon).", "G₀W₀@r²SCAN quasiparticle energies with their ground state, 2 runs (32 atoms, 1 k-point): 57 s (4,440 bands, 165 eV screening cutoff) and 4.3 min (8,610 bands, 260 eV screening cutoff) on 60 vCPUs (AMD EPYC).", "r²SCAN+rVV10 single point with band energies (32 atoms, 12 k-points, bands at 1 k-point): 22 s on 16 vCPUs (Intel Xeon).", "r²SCAN single point (32 atoms, 12 k-points): 28 s on 4 vCPUs (AMD EPYC).", "r²SCAN single point (32 atoms, 48 k-points): 59 s on 16 vCPUs (Intel Xeon).", "r²SCAN single point with band energies, 6 runs (32 atoms, 12 k-points): from 7 s (bands at 3 k-points) to 47 s (bands at 30 k-points) on 16 vCPUs, summing to 1.9 min.", "r²SCAN+SOC single point with band energies (32 atoms, 12 k-points, with a search for the band edges over many further k-points): 66 s on 16 vCPUs (AMD EPYC).", "Together these used 11 vCPU-hours."]}}